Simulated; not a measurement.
{"formula": "Ba3Fe2O6", "space_group": "I4/mmm", "property": "lattice thermal conductivity", "of": {"temperature_K": 300}, "method": {"name": "the phonons' Boltzmann equation with three-phonon, four-phonon and isotope scattering but none by spins, and wave-like tunnelling between branches, on forces from r²SCAN+U", "program": "The DFT code, phono3py 4.13 and FourPhonon 1.3, with our own scripts for the force constants", "known_error": "In our test of r²SCAN near 300 K on 44 crystals that are bonded in three dimensions, it lay typically 13% above single crystals' measured values and 50% above polycrystals', and one in ten was off by a factor of 2. None of those was a metal or a magnet, or held hydrogen."}, "notes": ["The crystal is taken as perfectly ordered, and any mixing of its elements on one kind of site, as in a solid solution, would usually lower the conductivity, and greatly if their masses differ widely.", "The conductivity is a mean over directions, for the perfect lattice as it is at 0 K, whether or not that survives to this temperature.", "The force constants were fitted to the forces in 42 randomly displaced supercells, with Born charges found by perturbation theory with PBEsol+U, on the crystal as relaxed in that, with a U of 3.5 eV on Fe.", "The strongest bonds set the cubic forces' share, which says little of a loosely held atom.", "The carriers' medians are weighted by the heat that each mode carries, and that of the free path needn't be the product of the other two. These medians follow whichever modes still carry the heat, so more scattering can raise them.", "Branches are counted from the lowest at each wavevector.", "The phonons' mesh has 726 wavevectors, and a listed mode's share of the heat is that of all its equivalent wavevectors together. The modes nearest Γ also stand for the longer waves that the mesh misses, so their shares, and those of the lowest frequencies, depend on the mesh.", "Tunnelling between branches is in the conductivity, and is left out of the shares of the heat and of the medians.", "An element's sites are numbered in the order in which the structure lists them.", "The heat capacity and the diffusivity too are the vibrations' alone.", "Wavevectors q are in the reciprocal axes of the conventional cell.", "The remaining notes are on the crystal's structure and ground state.", "In our tests on oxides, the gap in r²SCAN with a U missed measured ones by 0.5 eV on average, and was about as often too wide as too narrow.", "r²SCAN+U can choose the wrong magnetic order, or give one to a crystal that really has none."], "structure": {"cell": {"a": 4.003, "c": 21.476}, "sites": [["Ba", "2a", 0, 0, 0], ["Ba", "4e", 0, 0, 0.1809], ["Fe", "4e", 0, 0, 0.3963], ["O", "4e", 0, 0, 0.3083], ["O", "8g", 0, 0.5, 0.0872]], "relaxed_in": "r²SCAN+U (U = 2.5 eV on Fe)", "starting_structure": "a calculated one, made by putting other elements into a structure from the Materials Project or the Crystallography Open Database and relaxing it with the learned potential PET-OMat"}, "values": {"conductivity_W_per_m_K": 5.1, "conductivity_by_axis_W_per_m_K": {"a": 5.7, "b": 5.7, "c": 3.9}, "isotopically_pure_conductivity_W_per_m_K": 5.1, "conductivity_in_100_nm_grains_W_per_m_K": 3.5, "conductivity_by_axis_within_one_100_nm_grain_W_per_m_K": {"a": 4.2, "b": 4.2, "c": 2.1}, "frequency_below_which_heat_is_carried_in_100_nm_grains_cm-1": {"50%": 73, "90%": 321}, "percent_of_heat_by_the_lowest_three_branches_in_100_nm_grains": 55, "lattice_thermal_diffusivity_mm2_per_s": 2.2, "isochoric_heat_capacity_MJ_per_m3_K": 2.27, "heat_carriers": {"median_free_path_nm": 40, "median_speed_km_per_s": 2.8, "median_lifetime_ps": 11, "percent_of_heat_capacity_that_carries_half_the_heat": 0.85}, "frequency_below_which_heat_is_carried_cm-1": {"50%": 55, "90%": 279}, "percent_of_heat_by_frequency_cm-1": {"0 to 50": 46, "50 to 100": 30, "100 to 150": 8, "150 to 200": 2, "200 to 250": 3, "250 to 300": 2, "300 to 350": 4, "over 350": 4}, "percent_of_heat_by_branch": {"1": 24, "2": 25, "3": 18, "4": 4, "5": 5, "6": 2, "7 to 33": 22}, "modes_that_carry_the_most_heat": [{"branch": 3, "at": "q = (1/11, 0, 1/3)", "equivalent_wavevectors": 8, "frequency_cm-1": 46, "speed_km_per_s": 4.9, "lifetime_ps": 21, "percent_of_heat": 4.6}, {"branch": 3, "at": "q = (0, 0, 1/3)", "equivalent_wavevectors": 2, "frequency_cm-1": 28, "speed_km_per_s": 5.3, "lifetime_ps": 73, "percent_of_heat": 3.6}, {"branch": 2, "at": "q = (1/11, 0, 1/3)", "equivalent_wavevectors": 8, "frequency_cm-1": 33, "speed_km_per_s": 3.5, "lifetime_ps": 30, "percent_of_heat": 3.5}, {"branch": 1, "at": "q = (1/11, 0, 0)", "equivalent_wavevectors": 4, "frequency_cm-1": 21, "speed_km_per_s": 2.8, "lifetime_ps": 70, "percent_of_heat": 3.3}, {"branch": 2, "at": "q = (1/11, 0, 0)", "equivalent_wavevectors": 4, "frequency_cm-1": 30, "speed_km_per_s": 3.7, "lifetime_ps": 37, "percent_of_heat": 3.1}, {"branch": 1, "at": "q = (0, 0, 1/3)", "equivalent_wavevectors": 2, "frequency_cm-1": 14, "speed_km_per_s": 2.6, "lifetime_ps": 210, "percent_of_heat": 2.5}, {"branch": 2, "at": "q = (0, 0, 1/3)", "equivalent_wavevectors": 2, "frequency_cm-1": 14, "speed_km_per_s": 2.6, "lifetime_ps": 210, "percent_of_heat": 2.5}, {"branch": 3, "at": "q = (1/11, 0, 0)", "equivalent_wavevectors": 4, "frequency_cm-1": 38, "speed_km_per_s": 4.9, "lifetime_ps": 17, "percent_of_heat": 2.4}], "heat_capacity_weighted_anharmonic_linewidth_percent_of_frequency": 3.1, "cubic_forces_at_classical_thermal_displacements_percent_of_harmonic": 17, "four_phonon_percent_of_heat_carrying_phonons_scattering": 5, "tunnelling_percent_of_conductivity": 8}, "ground_state": {"method": "r²SCAN+U", "program": "dft", "energy_above_hull_meV_per_atom": 0, "magnetic_order": "antiferromagnetic"}, "notes_on_the_results": {"notes": ["The forces are those of the antiferromagnetic state that was calculated, at 0 K. Its spins then have less symmetry than the crystal, so the fit averages the force constants over their domains, and misses the harmonic forces by 1.0%. Heat that the spins carry is left out, and so is their scattering of phonons. That scattering would lower the lattice's part, above all where the spins are disordered. In our test at 300 K, MnF₂, MnO and MnTe, and NiO and Fe₂O₃ with a U, came out at 0.7 to 1.4 times their measured conductivities, but Cr₂O₃ at 3.4 times.", "The conductivity would be 5% higher without four-phonon scattering, and unchanged in the relaxation-time approximation.", "Our own correction for the longest sound waves, which phono3py's mesh samples poorly, gives 11% of the conductivity.", "The grains' walls are taken to scatter every phonon. The conductivity in grains includes 0.39 W/(m K) of tunnelling, which was calculated again with the walls' scattering added to the modes' widths. The values by axis within one grain include tunnelling.", "Tunnelling isn't calculated again for the mean values without four-phonon scattering and with one isotope of each element, but is held at 0.39 W/(m K).", "By the fitted force constants, the lowest optical mode at Γ is 67 cm⁻¹, moving the atoms mostly perpendicular to c, with 70% of its kinetic energy on Ba (70% on Ba2), 19% on Fe and 11% on O; and the lowest mode of the waves that double the cell, at the zone-boundary point q = (0, 0, 1), is 36 cm⁻¹, moving the atoms mostly perpendicular to c, with 66% of its kinetic energy on Ba (33% on Ba1 and 33% on Ba2), 18% on Fe and 16% on O (12% on O2). Under 40 cm⁻¹ the fit can be off by tens of cm⁻¹, and can hide a weak instability. A mode can be low because its atoms are heavy, so these shares needn't show which atom is held most loosely.", "A separate calculation of its harmonic spectrum, by frozen waves, found no imaginary mode at its own wavevectors."]}, "run_times": {"this_property": ["Drawing of randomly displaced supercells: 1 s on 4 vCPUs (AMD EPYC).", "r²SCAN+U single point, 46 runs (spin-polarised): from 11 s (66 atoms, 2 k-points) to 64 s (110 atoms, 6 k-points) on 16 vCPUs (AMD EPYC), summing to 24 min.", "PBEsol+U single point (22 atoms, 32 k-points, spin-polarised): 12 s on 4 vCPUs (AMD EPYC).", "PBEsol+U single point (22 atoms, 128 k-points, spin-polarised): 16 s on 16 vCPUs (AMD EPYC).", "PBEsol+U relaxation (22 atoms, 32 k-points, spin-polarised, 5 steps): 11 s on 16 vCPUs (AMD EPYC).", "PBEsol+U single point with band energies, 2 runs (22 atoms, 128 k-points, spin-polarised): 20 s (bands at 56 k-points) and 21 s (bands at 33 k-points) on 16 vCPUs (AMD EPYC).", "PBEsol+U DFPT permittivity and Born charges with their ground state (22 atoms, 48 k-points, further k-points of its own for the field's response, spin-polarised): 46 s on 16 vCPUs (AMD EPYC).", "phono3py and FourPhonon, phonon Boltzmann transport with three-phonon scattering and randomly sampled four-phonon processes, after a fit of force constants to given forces (11 atoms, 726 three-phonon q-points): 3.5 min on 16 vCPUs (AMD EPYC).", "Together these used 7.8 vCPU-hours."]}}